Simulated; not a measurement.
{"material": "I4/mmm MoSi₂(001) on Fm-3m LaTe(100)", "family": "joints between two conductors", "design": {"substrate": "LaTe", "film": "MoSi2", "fit": 1}, "method": "One abrupt interface between two stoichiometric slabs in vacuum, at 0 K, with the film strained to the substrate. Indices are on the axes of each space group's standard setting. Each crystal was relaxed beforehand in r²SCAN+rVV10 in VASP. The learned potential PET-MAD ranked its faces and endings, and with D3 chose the arrangement, and but for magnetic metals and some other magnets set the film's thinning and inner displacements and each slab's far face, which DFT holds as they are. r²SCAN+rVV10 in our DFT code (PAW, 480 eV, dipole correction) relaxed up to 6 Å on each side of the interface, and the same atoms of each slab alone, for up to three pairs of endings. The values are those of the pair with the highest work of separation less the cost of its two cuts, which is the potential's less what the bare slabs gain in DFT.", "check_against_measurements": {"summary": "The works were compared with published values for 30 pairs. The 6 pairs of solid elements, whose values rest on estimated surface energies, were 0.27 J/m² off (root mean square), but the 24 of a metal on a carbide, nitride or boride, mostly measured as liquid drops and then raised by 28% (the median by which the solid metals' calculated surface energies exceed their liquids' measured surface tensions), were 1.3 J/m² too high on average, and their differences hardly beat predicting none (1.15 against 1.26 J/m²). The work functions of 41 faces, nearly all of elements, were 0.31 eV off, and 0.11 eV too low on average. Works between other compounds, and the distance, are unchecked. About a fifth of the library was added after this comparison: most of its magnets, ordered alloys and semimetals, every crystal of over 24 atoms, and those with Pr, Nd or a noble gas.", "properties": {"work of separation": {"bar": "missed, with an error in a change of 1.18 J/m², against a bar of 0.45 and 1.44 for predicting no change", "least_change_taken_as_resolved": "1.45 J/m²"}, "contact potential": {"bar": "missed, with an error in a change of 0.41 eV, against a bar of 0.30 and 0.82 for predicting no change", "least_change_taken_as_resolved": "0.45 eV"}}}, "warnings": ["Nothing tests how far the two crystals would react in time, or whether this interface could be grown. Other faces, endings or oxygen contents can give very different values."], "substrate": {"formula": "LaTe", "space_group": "Fm-3m", "lattice_lengths_A": [6.466, 6.466, 6.466], "face": "(100)", "cells_in_the_ending": 1, "outer_planes_before_relaxing": "LaTe, LaTe at 3.2 Å", "on_the_relaxed_bare_face": "each element's outermost atom lies at a depth of 0.0 Å for Te and 0.5 Å for La", "bare_work_function_eV": 2.85}, "film": {"formula": "MoSi2", "space_group": "I4/mmm", "lattice_lengths_A": [3.198, 3.198, 7.817], "face": "(001)", "cells_in_the_ending": 1, "outer_planes_before_relaxing": "Si, Mo at 1.3 Å, Si at 2.6 Å", "on_the_relaxed_bare_face": "each element's outermost atom lies at a depth of 0.0 Å for Si and 1.2 Å for Mo", "note": "The lattice lengths are the unstrained crystal's, and the bare levels the strained film's.", "bare_work_function_eV": 4.6}, "fit": "2 cells of MoSi₂(001) on 1 of LaTe(100), with [1-10] along [011], in 20.9 Å² and 26 atoms; the film is strained by +1.1% and +1.1% in the plane and −0.1% along its normal", "values": {"work_of_separation_J_per_m2": 2.08, "shortest_distance_across_A": 3.19, "contact_potential_eV": 1.76}, "standard_errors": {}, "definitions": {"work_of_separation_J_per_m2": "The energy to part the interface into two relaxed slabs, with the film still strained.", "shortest_distance_across_A": "The shortest distance between an atom of the substrate and one of the film.", "contact_potential_eV": "The film's work function less the substrate's, on the bare faces that join."}, "search": ["the learned potential PET-MAD, with D3's dispersion, relaxed 32 placings, and has a work of separation of 2.08 J/m² for this one", "LaTe ends, before relaxing and in one cell of its face, in LaTe, LaTe at 3.2 Å", "MoSi₂ ends, before relaxing and in one cell of its face, in Si, Mo at 1.3 Å, Si at 2.6 Å"], "other_endings": [], "bonding": "shortest distance across 3.19 Å (Si–La, the film's atom first); contacts within 1.17 times their covalent radii and 0.7 Å of both atoms' shortest: Si–La 19.1 per nm² at 3.19 Å, Mo–La 4.8 per nm² at 3.49 Å", "structure": {"cell_A": [[4.572, 0.0, 0.0], [0.0, 4.572, 0.0], [0.0, 0.0, 38.4]], "symbols": "La Te La Te La Te La Te Si Mo Si Si Mo Si Si Mo Si Si Mo Si Si Mo Si Si Mo Si", "substrate_atoms": 8, "positions_from_the_learned_potential_A": [[2.3, 2.28, 8.07], [0.02, 4.56, 7.65], [0.01, 4.57, 10.99], [2.29, 2.28, 11.14], [2.29, 2.29, 14.29], [0.0, 4.57, 14.36], [4.56, 4.57, 18.31], [2.28, 2.28, 17.4], [0.0, 2.28, 30.75], [0.0, 4.57, 29.52], [0.0, 2.28, 28.26], [0.0, 4.57, 26.97], [0.0, 2.28, 25.7], [0.0, 4.57, 24.41], [0.01, 2.28, 23.1], [0.0, 4.57, 21.83], [0.0, 2.28, 20.57], [2.29, 4.57, 30.75], [2.29, 2.28, 29.52], [2.29, 4.57, 28.26], [2.29, 2.28, 26.97], [2.29, 4.57, 25.7], [2.29, 2.28, 24.41], [2.29, 4.57, 23.1], [2.29, 2.28, 21.88], [2.29, 4.57, 20.57]], "relaxed_positions_A": [[2.3, 2.28, 8.07], [0.02, 4.56, 7.65], [0.01, 4.57, 10.99], [2.29, 2.28, 11.14], [2.29, 2.28, 14.31], [0.01, 4.57, 14.35], [4.58, 4.57, 18.38], [2.29, 2.28, 17.45], [0.0, 2.28, 30.78], [0.0, 4.57, 29.55], [0.0, 2.28, 28.3], [0.0, 4.57, 27.0], [0.0, 2.28, 25.73], [0.0, 4.57, 24.43], [0.0, 2.28, 23.12], [0.0, 4.57, 21.87], [0.0, 2.28, 20.61], [2.29, 4.57, 30.78], [2.29, 2.28, 29.55], [2.29, 4.57, 28.3], [2.29, 2.28, 27.0], [2.29, 4.57, 25.73], [2.29, 2.28, 24.43], [2.29, 4.57, 23.12], [2.29, 2.28, 21.86], [2.29, 4.57, 20.61]], "largest_force_eV_per_A": 0.019}, "run_times": ["structure search with the learned potential PET-MAD and D3 (26 atoms): 100 s on 16 vCPUs (AMD EPYC).", "r²SCAN+rVV10 relaxation of a slab in our DFT code, 3 runs (8 to 26 atoms): 25 to 50 s each on 16 vCPUs (AMD EPYC).", "r²SCAN+rVV10 single point of a slab in our DFT code, 3 runs (8 to 26 atoms): 12 to 47 s each on 16 vCPUs (AMD EPYC)."]}